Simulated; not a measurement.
{"formula": "IrAl3", "space_group": "P6_3/mmc", "property": "orbital make-up of the electronic states", "method": {"name": "r²SCAN, with Löwdin's projections of the states", "program": "our DFT code", "known_error": "In our tests on 61 crystals, our DFT code and VASP agreed within 0.05 eV on a centre and 1 point on a share nine times in ten, but another choice of orbitals often changes a share by 10 to 60% of itself, and typically moves a centre by 0.1 eV, or by 0.3 for an early metal's d and 0.7 for a metal's p."}, "notes": ["Our DFT code projects the states on free atoms' orbitals, made orthogonal by Löwdin's method, and our own script averages over energy, so counts and shares are approximate.", "A shell's centre is the mean energy of the middle 80% of its filled states, over all its element's atoms, and its marks are the means around their 10% and 90% points. Its count includes its share of the bonds, so a formally empty shell has one too.", "Energies are from the Fermi level, and states are counted down to −12 eV, or −17 for Al 3p. A shell may have gaps between its marks, so its centre is a mean and needn't be a level. Weight in a distant band can pull a mark far out, and the centre too.", "Densities of states are of both spins, and are converged to about 5%, except beside narrow peaks and in dips. Those at the Fermi level are averaged over about 0.1 eV, so beside a steep edge they take in its tail.", "The rest of the states lies in shells that aren't named, such as most elements' outer s, or in no orbital, as between the atoms. Most metals' empty p shells aren't projected on, so their neighbours' counts and shares take in part of that weight.", "These states are calculated without spin–orbit coupling, which would split Ir 5d."], "values": {"filled_shells": {"Ir 5d": {"electrons_per_atom": 8.2, "centre_eV": -4.49, "lower_mark_eV": -6.6, "upper_mark_eV": -2.5}, "Al 3p": {"electrons_per_atom": 2.2, "centre_eV": -5.09, "lower_mark_eV": -9.4, "upper_mark_eV": -1.6}}, "states_at_the_fermi_level_per_eV_per_atom": 0.22, "mean_states_per_eV_per_atom_in_ranges_from_the_fermi_level": {"−1.5 to 0 eV": 0.14, "−0.3 to 0 eV": 0.17, "0 to 0.3 eV": 0.23, "0 to 1.5 eV": 0.34}, "shares_at_the_fermi_level_percent": {"Al 3p": 52, "Ir 5d": 22, "the rest": 26}, "states_at_the_fermi_level_per_eV_per_atom_of_its_element": {"Ir 5d": 0.2, "Al 3p": 0.15}}, "structure": {"cell": {"a": 4.271, "c": 7.743}, "sites": [["Ir", "2c", "1/3", "2/3", 0.25], ["Al", "2b", 0, 0, 0.25], ["Al", "4f", "1/3", "2/3", 0.5798]], "relaxed_in": "r²SCAN", "starting_structure": "a calculated one from the Materials Project"}, "ground_state": {"method": "r²SCAN", "program": "our DFT code", "energy_above_hull_meV_per_atom": 0, "magnetic_order": "none"}, "notes_on_the_results": {"notes": ["Within 1.5 eV of the Fermi level the density of states, per eV and atom and averaged over about 0.1 eV, is highest (0.52) at +1.00 eV. Within 1.5 eV of the Fermi level it is lowest (0.079) at −0.40 eV."]}, "run_times": {"this_property": ["Our DFT code, r²SCAN single point with density of states (8 atoms, 500 k-points, 2,916-point k-mesh for the density of states): 14 s on 4 vCPUs (AMD EPYC)."]}}